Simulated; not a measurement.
{"formula": "Cr2Ti3Sn(PO4)6", "space_group": "P1", "property": "magnetic ground state among collinear orders", "method": {"name": "r²SCAN+U (U = 1 eV on Cr and 1.4 eV on Ti)", "program": "dft", "known_error": "On oxides and halides with a U in our tests, it told rightly whether a magnet has a net moment or is an antiferromagnet in 158 of 184, missed measured ordered moments by 0.3 μB on average, and gave an order to 10 of 11 that really have none. Its competing phases and elements may have used any of our builds. Put on one zero, their energies agreed within 0.13 meV per atom in nine of ten, but about one magnetic run in fifty ended in another state."}, "notes": ["The moments are spins alone, and a site's is that within a sphere whose radius is about 0.4 of its atom's shortest bond.", "A label such as Cr1 counts that element's sites, in the structure's order.", "The values with spin–orbit coupling rest on a further run, with no atom moved and the spins started along c. All the others leave it out.", "In our tests on oxides, the gap in r²SCAN with a U missed measured ones by 0.5 eV on average, and was about as often too wide as too narrow.", "With a U, an order of the d orbitals can distort a crystal far more than it really does."], "caution": "Some of these results are doubtful; see the notes after them.", "structure": {"cell": {"a": 8.489, "b": 8.494, "c": 8.68, "alpha": 118.42, "beta": 91.64, "gamma": 118.94}, "sites": [["Cr", "1a", 0, 0, 0], ["Cr", "1a", 0.4937, 0.0066, 0.5053], ["Ti", "1a", 0.135, 0.7203, 0.8604], ["Ti", "1a", 0.3477, 0.3009, 0.6514], ["Ti", "1a", 0.6381, 0.7241, 0.3629], ["Sn", "1a", 0.8492, 0.2954, 0.147], ["P", "1a", 0.043, 0.8103, 0.2606], ["P", "1a", 0.2431, 0.5229, 0.4688], ["P", "1a", 0.443, 0.2208, 0.9635], ["P", "1a", 0.5438, 0.7983, 0.0387], ["P", "1a", 0.7325, 0.4901, 0.5411], ["P", "1a", 0.9487, 0.2179, 0.7571], ["O", "1a", 0.0115, 0.5929, 0.2004], ["O", "1a", 0.055, 0.8402, 0.098], ["O", "1a", 0.0839, 0.3389, 0.2765], ["O", "1a", 0.1089, 0.2017, 0.6901], ["O", "1a", 0.1752, 0.6312, 0.6168], ["O", "1a", 0.2389, 0.9857, 0.4216], ["O", "1a", 0.2505, 0.0406, 0.9478], ["O", "1a", 0.3091, 0.4056, 0.5149], ["O", "1a", 0.3928, 0.8322, 0.999], ["O", "1a", 0.4021, 0.6976, 0.4482], ["O", "1a", 0.417, 0.1903, 0.7728], ["O", "1a", 0.4899, 0.4357, 0.12], ["O", "1a", 0.4982, 0.5787, 0.878], ["O", "1a", 0.5626, 0.826, 0.2261], ["O", "1a", 0.5741, 0.3152, 0.5657], ["O", "1a", 0.6026, 0.1865, 0.9847], ["O", "1a", 0.6646, 0.6052, 0.5002], ["O", "1a", 0.7442, 0.9724, 0.0525], ["O", "1a", 0.7542, 0.0437, 0.5989], ["O", "1a", 0.7826, 0.3611, 0.3805], ["O", "1a", 0.888, 0.8314, 0.3259], ["O", "1a", 0.8967, 0.6616, 0.7264], ["O", "1a", 0.9445, 0.18, 0.9175], ["O", "1a", 0.9879, 0.4379, 0.8302]], "relaxed_in": "r²SCAN+U (U = 1 eV on Cr and 1.4 eV on Ti)", "starting_structure": "a calculated one from the Materials Project"}, "values": {"magnetic_order": "ferrimagnetic", "kind_of_order_is_decided_in_this_method": false, "net_moment_μB_per_formula_unit": 0.0, "site_moments_μB": {"Cr1": 3.22, "Cr2": -3.25, "Ti1": -0.66, "Ti2": -0.05, "Ti3": 0.69}, "with_spin_orbit": {"sizes_of_spin_moments_μB": {"Cr": 3.23, "Ti": {"from": 0.05, "to": 0.69}}}, "without_it_on_the_same_k_points": {"sizes_of_spin_moments_μB": {"Cr": 3.23, "Ti": {"from": 0.05, "to": 0.69}}}, "list_of_orders": [{"order": "spins opposed in all of the Cr1–Ti1 pairs at 2.96 Å, 1/3 of the Cr2–Ti1 pairs at 5.02 Å, all of the Cr1–Cr2 pairs at 6.02 Å and none at 6.11 Å", "energy_meV_per_magnetic_atom": -13.3}, {"order": "spins opposed in all of the Cr1–Ti1 pairs at 2.96 Å, none of the Cr2–Ti1 pairs at 5.02 Å, none of the Cr1–Cr2 pairs at 6.02 Å and all at 6.11 Å", "energy_meV_per_magnetic_atom": -13.3}, {"order": "spins opposed in all of the Cr1–Ti1 pairs at 2.96 Å, 1/3 of the Cr2–Ti1 pairs at 5.02 Å, all of the Cr1–Cr2 pairs at 6.02 Å and all at 6.11 Å", "energy_meV_per_magnetic_atom": -13.2}, {"order": "the ground state's order (spins opposed in all of the Cr1–Ti1 pairs at 2.96 Å, none of the Cr2–Ti1 pairs at 5.02 Å, all of the Cr1–Cr2 pairs at 6.02 Å and all at 6.11 Å)", "energy_meV_per_magnetic_atom": -12.8}, {"order": "parallel spins on Cr1, Cr2 and Ti1 with Ti3 opposed", "energy_meV_per_magnetic_atom": 0}]}, "ground_state": {"method": "r²SCAN+U", "program": "dft", "energy_above_hull_meV_per_atom": 58}, "notes_on_the_results": {"notes": ["By their coarse meshes of k-points, the list's energies can be several meV off.", "The crystal's relaxation began in space group R3 with 36 atoms in the primitive cell, and didn't keep that symmetry.", "The magnetic order is undecided, since the lowest states are too close to rank with confidence. One of them has a net moment of 6.0 μB per formula unit, and the values are for another. Spins are opposed in all of the Cr1–Ti1 pairs at 2.90 Å and in all of the Cr2–Ti3 pairs at 2.98 Å.", "No state is clearly lower than this one, of those found from 33 collinear starts. The list's distances and energies, per magnetic atom, are from rougher runs with fewer k-points, on the structure relaxed from parallel spins. With the two compared states relaxed and with the full k-points, this state lies 15.8 meV per magnetic atom below the state whose large Cr and Ti spins are parallel. The list leaves out further states, from −13.2 up. The atoms that count as magnetic here are all of the Cr and 2/3 of the Ti.", "The electrons with a U may settle in several states, and this is the lowest that a search found in this cell. The orbitals with a U have less symmetry than the starting structure, and the atoms were free to follow. A run that starts from free atoms' orbitals, with high parallel spins, ends instead in a metal. That lies 16 meV per atom above the lowest state that a search of the orbitals finds, with both on a starting guess that a learned potential had relaxed and DFT hadn't."]}}